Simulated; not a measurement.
{"formula": "AgAl7", "space_group": "Fmmm", "property": "plasma frequency and Fermi velocity", "method": {"name": "r²SCAN", "program": "The DFT code and BoltzTraP2 26.3.1", "known_error": "In our tests on 28 metals, its plasma frequencies missed the measured ones by 13% in the median and were mostly too high, most of all in the magnets Fe and FeSn, at 1.7 and 2.6 times the measured."}, "notes": ["BoltzTraP2 interpolated the bands from 15007 irreducible k-points. The sums over the Fermi surface are at 300 K, without spin–orbit coupling. The plasma frequency is Drude's, unscreened. All electrons are taken to have one mean free path λ, which isn't calculated. Correlations that make electrons heavier are left out."], "caution": "The crystal's structure or ground state is in some doubt; see the notes after the results.", "values": {"plasma_frequency_eV": 9.23, "rms_fermi_velocity_1e5_m_per_s": 12.0, "resistivity_times_mean_free_path_1e-16_ohm_m2": 7.36, "lowest_plasma_frequency_eV": 8.73, "highest_plasma_frequency_eV": 10.08, "resistivity_times_mean_free_path_along_best_axis_1e-16_ohm_m2": 6.45, "resistivity_times_mean_free_path_along_worst_axis_1e-16_ohm_m2": 7.95}, "structure": {"cell": {"a": 5.663, "b": 8.118, "c": 11.281}, "sites": [["Ag", "4a", 0, 0, 0], ["Al", "4b", 0, 0, 0.5], ["Al", "8i", 0, 0, 0.2512], ["Al", "16j", 0.25, 0.25, 0.1264]], "relaxed_in": "r²SCAN", "starting_structure": "a calculated one from the Alexandria database"}, "ground_state": {"method": "r²SCAN", "program": "dft", "energy_above_hull_meV_per_atom": 43, "magnetic_order": "none"}, "notes_on_the_results": {"notes": ["The plasma frequency is 10.08 eV along b, 8.82 along c and 8.73 along a, with a root mean square of 9.23. On their own k-mesh, these sums have 0.36 states per eV and atom at the Fermi level.", "The resistivity times λ is 6.45 × 10⁻¹⁶ Ω m² along b, 7.88 along a and 7.95 along c, with a harmonic mean of 7.36.", "The remaining notes are on the crystal's structure and ground state.", "Another structure of this formula, one from Alexandria in space group R-3m, lies 35 meV per atom below the crystal."]}, "run_times": {"this_property": ["r²SCAN single point with band energies (8 atoms, 384 k-points, bands at 102 k-points): 21 s on 4 vCPUs (Intel Xeon).", "r²SCAN single point with band energies, 19 runs (8 atoms, 384 k-points): from 4 s (bands at 264 k-points) to 22 s (bands at 1,876 k-points) on 16 vCPUs, summing to 3.7 min.", "BoltzTraP2, band interpolation and Boltzmann transport, 4 runs (8 atoms, 7 bands): from 14 s (264 irreducible k-points) to 28 s (1,807 irreducible k-points) on 4 vCPUs (AMD EPYC), summing to 73 s.", "BoltzTraP2, band interpolation and Boltzmann transport, 2 runs (8 atoms, 7 bands): 94 s (5,067 irreducible k-points) and 16 min (15,007 irreducible k-points) on 32 vCPUs.", "Together these used 10 vCPU-hours."]}}